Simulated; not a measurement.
{"formula": "MgZnSe2", "space_group": "Pmc2_1", "property": "point defect", "of": {"defect": "Al on Zn's site"}, "method": {"name": "r²SCAN+rVV10 supercell at one k-point, searched from several starting structures in PBEsol, corrected for its size, and set against HSE06's band edges", "program": "VASP 6.6.1, with our DFT code for the band edges and the permittivity, and pydefect 0.10.1 for the correction"}, "notes": ["Charges from +1 to −1 were calculated, in a supercell of 48 atoms whose images lie 9.8 Å apart. There, at one mean-value k-point, away from Γ, VASP relaxed twelve defect structures with PBEsol, and then, with r²SCAN+rVV10, the best at each charge that the defect held. A relaxation stops, often at its first step in the second functional, once it is predicted to gain under 4 meV more in the first or 8 meV in the second, and that gain is counted. One that runs out of steps may have up to 50 meV left. The size correction (after Kumagai and Oba) uses a static permittivity of 7.6 to 8.1 by axis.", "The remaining notes are on the crystal's structure and ground state.", "The gap in r²SCAN+rVV10 is typically 20 to 30% too narrow, by our tests."], "caution": "Some of these results are doubtful; see the notes after them.", "values": {"host_band_gap_eV": 3.0, "stable_charges": [1, 0], "transition_levels": [{"charges": "+1/0", "above_valence_band_eV": 2.96, "below_conduction_band_eV": 0.04, "kind": "shallow donor"}], "formation_energy_with_fermi_level_at_valence_band_top_eV": {"+1": -1.86, "0": 1.09, "-1": 4.37}, "formation_energy_with_fermi_level_in_mid_gap_eV": -0.36, "growth_for_these_energies": {"favours_the_defect": "most", "chemical_potentials_from_elements_at_0_K_eV": {"Al": -0.1, "Zn": 0.0}, "in_equilibrium_with": ["the phases into which the crystal would decompose, in its place", "elemental Zn", "solid ZnSe from the Materials Project", "solid ZnAl₂Se₄ from the Materials Project"]}}, "structure": {"cell": {"a": 4.081, "b": 7.11, "c": 6.685}, "sites": [["Mg", "2a", 0, 0.1706, 0], ["Zn", "2b", 0.5, 0.3363, 0.4994], ["Se", "2a", 0, 0.1738, 0.3841], ["Se", "2b", 0.5, 0.3436, 0.8662]], "relaxed_in": "r²SCAN+rVV10", "starting_structure": "a calculated one from the Alexandria database"}, "ground_state": {"method": "r²SCAN+rVV10", "program": "our DFT code", "energy_above_hull_meV_per_atom": 27, "magnetic_order": "none"}, "notes_on_the_results": {"notes": ["Aligned by the mean electrostatic potential, HSE06's valence-band top lies 0.33 eV below r²SCAN+rVV10's, and its conduction-band bottom 0.18 eV above r²SCAN+rVV10's, whose gap is 2.49 eV with the supercell's settings. Unless it is said below, a deep level stays put while those edges move, so its depth changes by that edge's shift.", "The level (+1/0) is shallow: no deeper state of its electron was found by a search that began in PBEsol, and a hydrogen-like model with a calculated band mass of 0.18 free-electron masses binds it by roughly 0.04 eV. No negative state was found to be stable in the gap (though the crossing (+1/−1) lies only 0.12 eV inside the conduction band).", "At a charge of +1, it has 4 Se at 2.42 Å, where Zn had 4 Se at 2.46 Å.", "At a charge of −1 it or the atoms near it can rearrange, but the best such structure that was found misses being stable by 0.28 eV where it comes nearest: it has 3 Se at 2.46 to 2.53 Å and 2 Mg at 2.86 Å, where Zn had 4 Se at 2.46 Å (of which 1 Se is now 3.78 Å away), and lies 1.5 Å off the site.", "These energies put the crystal 27 meV per atom above its competing phases of other formulas, which is within the functional's error, so it is taken as level with them, which narrows the chemical potentials' range or fixes them.", "With the Fermi level less than 1.86 eV above the valence-band top its energy is below zero, so it would form until it had pushed the Fermi level back.", "Only the nearest neighbours are listed, so longer bonds may be left out. HSE06 often makes so wide a gap too narrow, by a few tenths of an eV or, in the widest, by over 2 eV, so levels may lie further from one edge or both than is given, and one just inside the true gap may be missed. The edges' error also passes into the formation energies of charged states, and of those with a shallow or localised carrier.", "Another form of this crystal is 3 meV per atom lower, so this one may be unstable to a distortion that this supercell can't hold."], "on_the_method": {"known_error": "Twenty donors' levels were 0.15 eV from measured ones on average, but the seven deeper than 0.1 eV were 0.4 off and the worst 1.4; formation energies were 0.5 eV off for Schottky and Frenkel pairs, nearly all in halides, and a like calculation of neutral oxygen vacancies was 0.8 eV off."}}, "run_times": {"this_property": ["Our DFT code, r²SCAN single point, 2 runs (8 atoms): 7 s (54 k-points) and 10 s (192 k-points) on 4 vCPUs (AMD EPYC).", "Our DFT code, r²SCAN single point with band energies, 2 runs (8 atoms, 54 k-points): 8 s (bands at 4 k-points) and 16 s (bands at 78 k-points) on 4 vCPUs (AMD EPYC).", "Our DFT code, HSE06 single point (8 atoms, 54 k-points): 43 s on 16 vCPUs (Intel Xeon).", "Our DFT code, r²SCAN single point with band energies (8 atoms, 108 k-points, bands at 4 k-points): 7 s on 4 vCPUs (AMD EPYC).", "Our DFT code, r²SCAN DFPT Γ-point phonons, permittivity and Born charges with their ground state (8 atoms, 90 k-points, further k-points of its own for the field's response): 95 s on 16 vCPUs (Intel Xeon).", "pydefect, finite-size charge corrections, 17 runs: 2 to 3 s each on 4 vCPUs (AMD EPYC), summing to 40 s.", "Its runs, timed or not, include those on the perfect crystal, and any on an element, but not those behind its hull of competing phases."]}}